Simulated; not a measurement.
{"formula": "PtN2S2", "space_group": "C2/m", "property": "point defect", "of": {"defect": "Pt vacancy"}, "method": {"name": "HSE06 supercell at one k-point, with the atoms held where r²SCAN+rVV10 left them after a search in PBEsol, and corrected for its size", "program": "VASP 6.6.1, with our DFT code for the band gap and the permittivities, and pydefect 0.10.1 for the correction"}, "notes": ["Charges from +2 to −4 were calculated, in a supercell of 60 atoms whose images lie 10.6 Å apart. There, at one mean-value k-point, away from Γ, VASP relaxed 26 defect structures with PBEsol, and then, with r²SCAN+rVV10, the best at each charge that the defect held. A relaxation stops, often at its first step in the second functional, once it is predicted to gain under 4 meV more in the first or 8 meV in the second, and that gain is counted. One that runs out of steps may have up to 50 meV left. The size correction (after Kumagai and Oba) uses a static permittivity of 2.9 to 9.4 by axis.", "The remaining notes are on the crystal's structure and ground state.", "The gap in r²SCAN+rVV10 is typically 20 to 30% too narrow, by our tests."], "caution": "Some of these results are doubtful; see the notes after them.", "values": {"host_band_gap_eV": 2.67, "stable_charges": [1, 0, -1, -2], "further_charges_may_be_stable": true, "transition_levels": [{"charges": "+1/0", "above_valence_band_eV": 0.72, "below_conduction_band_eV": 1.95}, {"charges": "0/-1", "above_valence_band_eV": 2.23, "below_conduction_band_eV": 0.44}, {"charges": "-1/-2", "above_valence_band_eV": 2.42, "below_conduction_band_eV": 0.25}]}, "structure": {"cell": {"a": 6.117, "b": 3.528, "c": 9.237, "beta": 95.18}, "sites": [["Pt", "2a", 0, 0, 0], ["N", "4i", 0.0416, 0, 0.45], ["S", "4i", 0.3149, 0, 0.8651]], "relaxed_in": "r²SCAN+rVV10", "starting_structure": "a calculated one from the Alexandria database"}, "ground_state": {"method": "r²SCAN+rVV10", "program": "our DFT code", "energy_above_hull_meV_per_atom": 20, "magnetic_order": "none"}, "notes_on_the_results": {"notes": ["VASP then ran HSE06 on five of the defect's structures and on the perfect cell, with the atoms held. Those are the states that were stable in r²SCAN or might become so, and the hybrid hasn't tested any other charge. The valence-band top is the perfect cell's highest level, moved by r²SCAN's step from its k-point to the true top, and the gap of 2.7 eV is HSE06's by our DFT code. These values leave out spin–orbit coupling, which narrows the ground state's gap by 0.05 eV.", "As the Fermi level rises through the gap, the defect's charge goes from +1 to 0, then −1, then −2. (+1/0) lies 0.72 eV above the valence-band top and 1.95 eV below the conduction-band bottom. (0/−1) lies 2.23 eV above the valence-band top and 0.44 eV below the conduction-band bottom. (−1/−2) lies 2.42 eV above the valence-band top and 0.25 eV below the conduction-band bottom.", "Counting from the valence-band top, the study from r²SCAN+rVV10's energies, in the same gap, has (+1/0) at 0.85 eV; (0/−1) at 1.98 eV; (−1/−2) at 2.41 eV.", "At a charge of 0, its 6 nearest S (at first 2.39 Å away) move by up to 0.5 Å outwards and 0.5 Å inwards, and 4 atoms have between them formed 2 S–S bonds of 2.12 Å. At a charge of −1, with one unpaired electron and 77% of the atoms' spin on two S, its 6 nearest S (at first 2.39 Å away) move by up to 0.5 Å outwards and 0.6 Å inwards, and two S have formed a bond of 2.10 Å. At a charge of +1, with one unpaired electron and 74% of the atoms' spin on two S, its 6 nearest S (at first 2.39 Å away) move by up to 0.5 Å outwards and 0.5 Å inwards, and 4 atoms have between them formed 2 S–S bonds of 2.11 Å. At a charge of −2, its 6 nearest S (at first 2.39 Å away) move by up to 0.4 Å outwards and 0.6 Å inwards, and two S have formed a bond of 2.09 Å.", "That near the conduction-band bottom, and at so high a charge, (−1/−2) may not lie in the gap at all, given the error of the correction for the cell's size.", "The study in r²SCAN has these doubts, which the hybrid hasn't tested. Two or more of the vacancy's holes can bond the anions around it in many ways, and the search began from few of those. In our tests on cations' vacancies a wider one lowered some states by over 1 eV, and changed the stable charges of 25 of 38, mostly by adding a positive one low in the gap. So at the charges that hold that many holes the energy may be too high, and a stable charge or a level may be missing or wrong.", "The charge −1 is stable by only 0.09 eV, which is within this method's error, so it may not be stable at all. In such a compound of Pt, HSE06's gap may be too wide as well as too narrow, and the levels' depths err with it."], "on_the_method": {"known_error": "This sort of defect wasn't checked systematically, but donors' levels deeper than 0.1 eV were 0.3 eV from measured ones on average, and anion vacancies' 0.5 eV."}}, "run_times": {"this_property": ["Our DFT code, r²SCAN single point, 2 runs (5 atoms): 5 s (98 k-points) and 11 s (384 k-points) on 4 vCPUs (AMD EPYC).", "Our DFT code, r²SCAN single point with band energies, 3 runs (5 atoms, 98 k-points): from 5 s (bands at 15 k-points) to 8 s (bands at 165 k-points) on 4 vCPUs (AMD EPYC), summing to 19 s.", "Our DFT code, HSE06 single point with band energies (5 atoms, 98 k-points, bands at 10 k-points): 47 s on 16 vCPUs (AMD EPYC).", "Our DFT code, r²SCAN single point with band energies (5 atoms, 192 k-points, bands at 4 k-points): 6 s on 4 vCPUs (AMD EPYC).", "Our DFT code, r²SCAN DFPT Γ-point phonons, permittivity and Born charges with their ground state (5 atoms, 192 k-points, further k-points of its own for the field's response): 28 s on 16 vCPUs (AMD EPYC).", "pydefect, finite-size charge corrections, 37 runs: 2 to 3 s each on 4 vCPUs, summing to 84 s.", "Its runs, timed or not, include those on the perfect crystal, and the semilocal search for the defect's structures."]}}